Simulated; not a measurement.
{"material": "amorphous Ga₄₁In₃₁Ge₁₅Sn₁₃ oxide", "nominal_atomic_percent": {"Ga": 15.53, "Ge": 5.68, "In": 11.74, "O": 62.12, "Sn": 4.92}, "how_its_cells_were_made": "The learned potential PET-MAD-S 1.6 cooled 6 melts of about 102 atoms (starting temperature 3200 to 3700 K) at 70 to 82 K/ps, with its pressure corrected to DFT's, to 45% of their starting temperature, and then to 300 K in a few ps. VASP, in r²SCAN+rVV10 without spin, then relaxed each glass's atoms and volume at 0 K. Springs kept the hot anions from pairing. So fast a quench leaves more disorder than a real glass has, and the composition may really crystallise or unmix.", "cell": "Number 3 of 6. One cell's values scatter about the glass's.", "atoms_in_the_cell": {"Ga": 16, "Ge": 5, "In": 12, "O": 62, "Sn": 5}, "structure": {"method": "A learned potential's quench, last relaxed in r²SCAN+rVV10 by our DFT code.", "cubic_cell_side_angstrom": 10.758, "positions_angstrom": {"Ga": [[6.11, 10.44, 2.64], [4.15, 7.74, 7.54], [7.86, 2.4, 3.08], [8.54, 4.1, 7.73], [2.06, 7.02, 1.69], [5.33, 4.69, 8.32], [2.12, 5.37, 8.58], [4.98, 1.31, 10.36], [9.81, 1.63, 1.04], [4.96, 10.4, 7.78], [10.28, 5.94, 6.58], [6.91, 9.71, 5.68], [1.42, 2.85, 2.68], [0.89, 8.01, 8.37], [10.73, 5.74, 10.54], [3.32, 3.16, 6.26]], "Ge": [[7.91, 10.01, 9.95], [9.67, 10.13, 7.01], [10.28, 1.74, 8.98], [8.75, 7.41, 4.19], [6.53, 5.58, 2.55]], "In": [[0.04, 9.42, 0.49], [2.46, 0.23, 9.01], [7.5, 3.71, 10.72], [4.55, 8.0, 3.96], [10.0, 4.85, 2.84], [3.84, 4.49, 0.45], [4.99, 8.0, 10.73], [10.62, 2.67, 5.59], [9.68, 10.71, 3.72], [3.08, 10.49, 2.03], [7.26, 7.46, 7.72], [1.15, 8.53, 4.66]], "O": [[10.74, 3.13, 1.56], [7.03, 4.35, 8.83], [2.98, 3.3, 1.87], [3.4, 0.45, 0.14], [7.08, 8.18, 9.82], [9.46, 5.9, 4.68], [5.27, 4.37, 2.18], [10.32, 4.12, 6.95], [0.62, 10.56, 5.07], [10.01, 8.57, 3.7], [2.57, 7.21, 8.33], [9.53, 2.11, 3.93], [3.14, 10.21, 6.96], [7.72, 0.4, 3.03], [2.97, 9.57, 4.06], [1.82, 2.06, 6.23], [5.79, 8.82, 6.97], [9.23, 3.09, 9.25], [8.13, 7.04, 2.58], [2.29, 1.35, 3.36], [8.54, 9.35, 0.74], [3.57, 6.61, 0.71], [1.77, 8.85, 1.52], [2.59, 6.95, 3.47], [1.15, 1.79, 9.49], [10.12, 7.57, 10.48], [10.71, 8.74, 6.89], [8.03, 2.93, 6.41], [0.97, 9.56, 9.36], [6.47, 0.17, 10.06], [0.96, 6.73, 5.67], [4.34, 1.21, 8.58], [4.27, 1.68, 5.22], [8.5, 9.58, 8.27], [3.6, 4.08, 4.58], [8.57, 5.98, 7.35], [7.79, 7.99, 5.53], [4.3, 9.06, 9.05], [6.34, 2.69, 4.09], [3.76, 7.2, 5.77], [2.42, 4.69, 6.84], [0.26, 6.26, 8.37], [5.78, 9.67, 4.28], [8.09, 2.2, 1.23], [6.35, 0.45, 6.76], [10.19, 1.04, 7.35], [0.86, 4.04, 4.06], [7.92, 4.39, 2.7], [6.44, 6.3, 0.85], [9.47, 0.57, 10.14], [1.51, 4.88, 10.24], [5.05, 3.56, 6.9], [5.44, 6.51, 8.15], [5.48, 3.01, 10.71], [4.89, 1.04, 2.29], [3.76, 4.57, 9.18], [5.89, 6.45, 3.88], [8.66, 10.45, 5.62], [8.94, 5.33, 0.21], [5.01, 9.09, 1.82], [0.47, 6.1, 1.68], [10.68, 0.25, 1.86]], "Sn": [[2.54, 5.69, 5.07], [2.58, 0.45, 5.26], [4.45, 2.79, 3.23], [6.25, 2.25, 6.03], [8.26, 7.26, 0.53]]}}, "density": {"method": "The volume that VASP's r²SCAN+rVV10 gave after the learned potential's quench.", "known_error": "It was 4% from the measured density (root mean square) in 45 oxide glasses and dense films.", "g_per_cm3": 5.92}, "thermal_conductivity": {"method": "Calculated by the harmonic theory of Allen and Feldman, in r²SCAN+rVV10 without spin, by our plane-wave PAW DFT code. That relaxed the cell's atoms again at its volume, to 0.003 eV/Å, and found its force constants by perturbation theory, at 500 eV and Γ. They were interpolated to 4×4×4 wavevectors, with the long-ranged forces of the Born charges. A mode's diffusivity sums its couplings to the others by the heat flux, and we gave that sum's delta function a Gaussian's standard deviation of 1 meV, which is four spacings of the lower half of the modes. The modes have Bose–Einstein statistics, and the structure is frozen at every temperature. Anharmonicity, the long free paths of sound waves, any electrons' heat and a film's interfaces are left out.", "known_error": "It usually reads low, and it failed its check on films. For about 55 bulk oxide glasses at room temperature, it gave a median 0.8 of the measured value, and 0.65 to 1.1 for eight in ten. About a quarter of those were measured as diffusivities, which we multiplied by our own heat capacities. For 19 oxide and nitride films the median was 0.8 too, but that range was 0.5 to 1.6, and it predicted the changes between one laboratory's films no better than assuming none. In–Zn and In–Ga–Zn oxides read 0.45 to 0.75, and no oxide of Hf or Zr could be checked. Other temperatures are nearly unchecked, and the cold values can be much lower still, as Si₃N₄'s was at 100 K.", "at_300_k_w_per_m_k": 0.804, "along_x_y_and_z_at_300_k_w_per_m_k": [0.849, 0.804, 0.76], "by_temperature_w_per_m_k": {"100 K": 0.458, "150 K": 0.601, "200 K": 0.695, "250 K": 0.759, "300 K": 0.804, "400 K": 0.859, "500 K": 0.89, "600 K": 0.908}}, "dielectric_response": {"method": "Perturbation theory in r²SCAN+rVV10 by our DFT code, on a shifted 2×2×2 mesh, with the ions' part from the harmonic modes at Γ. One soft mode can dominate that part in a cell.", "known_error": "These weren't themselves checked against measurements. In 356 oxide cells both constants were a median 2% above those of a method in VASP, whose static constant erred by about 25% against measured oxides. That one was 1.6 to 1.8 times too high for five of nine films with much La or Zr, and only 0.4 to 0.6 of the four highest measured constants, those of Nb₂O₅, SrTa₂O₆, LaLuO₃ and a bismuth borate.", "electronic_dielectric_constant": 3.94, "static_dielectric_constant": 16.0, "mean_born_charges_e": {"Ga": 3.0, "Ge": 3.52, "In": 3.34, "O": -2.03, "Sn": 4.01}}, "run_times": ["r²SCAN+rVV10 relaxation, perturbation theory with a field and Allen–Feldman sums in our DFT code (100 atoms): 656 s on 16 vCPUs (AMD EPYC)."]}